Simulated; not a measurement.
{"material": "BiAlO₃/LaAlO₃ on LaAlO₃(001)", "family": "junctions of perovskite oxides", "design": {"substrate": "LaAlO3", "face": "001", "first": "BiAlO3", "second": "LaAlO3"}, "junction": "BiAlO₃/LaAlO₃ on LaAlO₃(001)", "structure": "perovskite", "substrate": "LaAlO₃", "face": "(001)", "method": {"program": "dft", "version": "0.2.0 for most permittivities and relaxations of superlattices", "settings": "PAW at 520 eV. Each layer is relaxed in r²SCAN as a strained bulk crystal. Its band edges are those of a dielectric-dependent hybrid, which is PBE0 with its share of exact exchange set once to the inverse of the layer's electronic permittivity in r²SCAN. r²SCAN adds the shifts from a finer k-mesh and from spin–orbit coupling. The potentials at the atoms of an r²SCAN superlattice line up the two layers, whose middles are held while the interfaces relax, and the barriers are the mean of its two interfaces'."}, "check_against_measurements": {"summary": "The barrier for holes was compared with five measured junctions (Schafranek et al., 2011; Treske et al., 2015; Baniecki et al., 2017; Kim et al., 2019; Hoffmann et al., 2026), which are too few for a verdict. Two of the five are photoemission values that their authors think 0.3 and 0.4 eV too small, and two more junctions were left out since laboratories disagree. Its mean error was 0.58 eV in a value, more than the measured values' mean size of 0.34 eV, and 0.43 eV in a change between two junctions, which beats predicting no change (0.73 eV) only through one of the five. Two barriers calculated as 1.1 eV were measured as 0.16 and 0.30 eV, and one calculated as −0.54 eV as 0.15 eV. HSE06, which hadn't been chosen beforehand, did better on the same five, with 0.37 eV in a value and 0.16 eV in a change. The barrier for electrons did worse than predicting no change, with a mean error of 1.2 eV on six junctions, whose values were derived from valence offsets and gaps, or from tunnelling fits that their authors call underestimates (Kim et al., 2017 and 2019; Cho et al., 2021). Alloys and the gaps are unchecked.", "properties": {"barrier for holes": {"bar": "missed, with too few cases, an error in a change of 0.43 eV, against a bar of 0.35 and 0.73 for predicting no change, and an error in a value of 0.58 eV, against a bar of 0.17", "least_change_taken_as_resolved": "0.75 eV"}}, "failed": {"barrier for electrons": "an error in a change of 0.83 eV, against a bar of 0.13 and 0.27 for predicting no change"}}, "warnings": "An alloy is one small ordered cell, the interfaces are undoped, and the atoms don't vibrate. Whether a layer could be grown, or would relax its strain, separate or take another structure, is untested. Each bulk layer keeps a centre of inversion, so a ferroelectric is calculated unpolarised. The superlattice's free planes can polarise. In five junctions with a titanate, barring their moves in the plane changed the r²SCAN line-up by up to 0.05 eV. Relaxed in the DFT code's r²SCAN, eleven alloys' lattice constants lay from 0.1% below to 0.8% above the interpolated ones, so an alloy's strains can be out by that much. Two B cations in equal amounts are in rock-salt order, whose gap may be far from a random alloy's. The layers share an AO plane at one interface and a BO₂ plane at the other, and the barriers are the mean of the two. Those planes leave no charge even where the cations' valences differ, so any electron gas is left out.", "definitions": "The barrier for electrons is the second layer's conduction edge less the first's, and that for holes is the first's valence edge less the second's. Of the four methods, the last is the result, and the only one that the check against measurements speaks of. The substrate only sets the lattice in the plane. Strain is positive under tension, against a lattice that in an alloy is interpolated linearly between calculated ones.", "barriers_from_the_first_layer_into_the_second_eV": {"r²SCAN": {"electrons": 0.933, "holes": 0.537}, "HSE06": {"electrons": 1.04, "holes": 0.733}, "dielectric-dependent hybrid": {"electrons": 1.186, "holes": 1.038}, "that hybrid with spin–orbit coupling": {"electrons": 1.765, "holes": 0.998}}, "calculated_alignment": "straddling (type I)", "layers": [{"material": "BiAlO₃", "is_an_ordered_model_of_an_alloy": false, "strains_along_the_cell_vectors_in_the_plane_percent": [0.24, 0.24], "principal_strains_in_the_plane_percent": [0.24, 0.24], "strain_along_the_growth_percent": -0.41, "mean_bonds_A": {"Al–O": 1.923}, "mean_B_O_B_angles_degrees": {"in the plane": 159.7, "across the plane": 158.9}, "electronic_permittivity_r2scan": 6.09, "share_of_exact_exchange": 0.164, "orbitals_of_the_edges_r2scan": {"valence": {"O 2s": 0.009, "O 2p": 0.84, "Bi 6s": 0.129, "Bi 6p": 0.014}, "conduction": {"O 2s": 0.128, "O 2p": 0.139, "Al 3s": 0.008, "Bi 6p": 0.726}}, "gap_eV": {"r²SCAN": 2.769, "HSE06": 3.363, "dielectric-dependent hybrid": 3.454, "that hybrid with spin–orbit coupling": 2.917}, "structure_before_relaxing_A": {"symbols": ["O", "O", "O", "O", "O", "O", "O", "O", "O", "O", "O", "O", "Al", "Al", "Al", "Al", "Bi", "Bi", "Bi", "Bi"], "cell": [[5.363, 0.0, 0.0], [0.0, 5.363, 0.0], [0.0, 0.0, 7.553992]], "positions": [[1.206675, 1.474825, -0.188876], [3.888175, 1.206675, 0.188876], [1.474825, 4.156325, -0.188876], [4.156325, 3.888175, 0.188876], [0.268113, 0.0, 1.888498], [2.413387, 2.6815, 1.888498], [1.206675, 1.474825, 3.965872], [3.888175, 1.206675, 3.58812], [1.474825, 4.156325, 3.965872], [4.156325, 3.888175, 3.58812], [-0.268113, 0.0, 5.665494], [2.949613, 2.6815, 5.665494], [0.0, 0.0, 0.0], [2.6815, 2.6815, 0.0], [0.0, 0.0, 3.776996], [2.6815, 2.6815, 3.776996], [2.6815, 0.0, 1.888498], [0.0, 2.6815, 1.888498], [2.6815, 0.0, 5.665494], [0.0, 2.6815, 5.665494]]}, "structure_after_relaxing_A": {"symbols": ["O", "O", "O", "O", "O", "O", "O", "O", "O", "O", "O", "O", "Al", "Al", "Al", "Al", "Bi", "Bi", "Bi", "Bi"], "cell": [[5.363, 0.0, 0.0], [0.0, 5.363, 0.0], [0.0, 0.0, 7.534096]], "positions": [[1.180962, 1.498848, 7.279362], [3.862462, 1.182652, 0.254734], [1.500538, 4.180348, 7.279362], [4.182038, 3.864152, 0.254734], [0.34166, 0.080143, 1.883524], [2.33984, 2.761643, 1.883524], [1.180962, 1.498848, 4.021782], [3.862462, 1.182652, 3.512314], [1.500538, 4.180348, 4.021782], [4.182038, 3.864152, 3.512314], [5.02134, -0.080143, 5.650572], [3.02316, 2.601357, 5.650572], [0.0, -0.0, -0.0], [2.6815, 2.6815, -0.0], [0.0, -0.0, 3.767048], [2.6815, 2.6815, 3.767048], [2.715168, -0.199591, 1.883524], [-0.033668, 2.481909, 1.883524], [2.647832, 0.199591, 5.650572], [0.033668, 2.881091, 5.650572]]}}, {"material": "LaAlO₃", "is_an_ordered_model_of_an_alloy": false, "strains_along_the_cell_vectors_in_the_plane_percent": [0.0, 0.0], "principal_strains_in_the_plane_percent": [-0.0, -0.0], "strain_along_the_growth_percent": -0.12, "mean_bonds_A": {"Al–O": 1.902}, "mean_B_O_B_angles_degrees": {"in the plane": 171.7, "across the plane": 168.6}, "electronic_permittivity_r2scan": 4.4, "share_of_exact_exchange": 0.227, "orbitals_of_the_edges_r2scan": {"valence": {"O 2p": 0.941, "La 5d": 0.051}, "conduction": {"O 2s": 0.064, "O 2p": 0.017, "La 5d": 0.891, "La 4f": 0.027}}, "gap_eV": {"r²SCAN": 4.238, "HSE06": 5.136, "dielectric-dependent hybrid": 5.679, "that hybrid with spin–orbit coupling": 5.68}, "structure_before_relaxing_A": {"symbols": ["O", "O", "O", "O", "O", "O", "O", "O", "O", "O", "O", "O", "Al", "Al", "Al", "Al", "La", "La", "La", "La"], "cell": [[5.363, 0.0, 0.0], [0.0, 5.363, 0.0], [0.0, 0.0, 7.584]], "positions": [[1.206675, 1.474825, -0.189611], [3.888175, 1.206675, 0.189611], [1.474825, 4.156325, -0.189611], [4.156325, 3.888175, 0.189611], [0.268135, 0.0, 1.896], [2.413365, 2.6815, 1.896], [1.206675, 1.474825, 3.981611], [3.888175, 1.206675, 3.602389], [1.474825, 4.156325, 3.981611], [4.156325, 3.888175, 3.602389], [-0.268135, 0.0, 5.688], [2.949635, 2.6815, 5.688], [0.0, 0.0, 0.0], [2.6815, 2.6815, 0.0], [0.0, 0.0, 3.792], [2.6815, 2.6815, 3.792], [2.6815, 0.0, 1.896], [0.0, 2.6815, 1.896], [2.6815, 0.0, 5.688], [0.0, 2.6815, 5.688]]}, "structure_after_relaxing_A": {"symbols": ["O", "O", "O", "O", "O", "O", "O", "O", "O", "O", "O", "O", "Al", "Al", "Al", "Al", "La", "La", "La", "La"], "cell": [[5.363, 0.0, 0.0], [0.0, 5.363, 0.0], [0.0, 0.0, 7.57505]], "positions": [[1.338779, 1.342792, 7.438268], [4.020279, 1.338708, 0.136782], [1.342721, 4.024292, 7.438268], [4.024221, 4.020208, 0.136782], [0.189403, 0.000193, 1.893763], [2.492097, 2.681693, 1.893763], [1.338779, 1.342792, 3.924307], [4.020279, 1.338708, 3.650743], [1.342721, 4.024292, 3.924307], [4.024221, 4.020208, 3.650743], [5.173597, -0.000193, 5.681288], [2.870903, 2.681307, 5.681288], [0.0, -0.0, 0.0], [2.6815, 2.6815, 0.0], [0.0, -0.0, 3.787525], [2.6815, 2.6815, 3.787525], [2.685952, -0.001027, 1.893763], [-0.004452, 2.680473, 1.893763], [2.677048, 0.001027, 5.681288], [0.004452, 2.682527, 5.681288]]}}], "superlattice": {"thicknesses_A": {"BiAlO₃": 20.7, "LaAlO₃": 24.6}, "atoms_held": [1, 3, 6, 8, 11, 14, 17, 20, 23, 26, 29, 31, 34, 36, 39, 42, 45, 48, 51, 53, 56, 59, 63, 66, 70, 73, 76, 79, 82, 85, 89, 92, 95, 98, 102, 105, 108, 111, 115, 118], "structure_before_relaxing_A": {"symbols": ["O", "O", "O", "O", "O", "O", "O", "O", "O", "O", "O", "O", "O", "O", "O", "O", "O", "O", "O", "O", "O", "O", "O", "O", "O", "O", "O", "O", "O", "O", "O", "O", "O", "Al", "Al", "Al", "Al", "Al", "Al", "Al", "Al", "Al", "Al", "Al", "Bi", "Bi", "Bi", "Bi", "Bi", "Bi", "Bi", "Bi", "Bi", "Bi", "Bi", "O", "O", "O", "O", "O", "O", "O", "O", "O", "O", "O", "O", "O", "O", "O", "O", "O", "O", "O", "O", "O", "O", "O", "O", "O", "O", "O", "O", "O", "O", "O", "O", "O", "O", "O", "O", "O", "O", "O", "Al", "Al", "Al", "Al", "Al", "Al", "Al", "Al", "Al", "Al", "Al", "Al", "Al", "La", "La", "La", "La", "La", "La", "La", "La", "La", "La", "La", "La", "La"], "cell": [[5.363, 0.0, 0.0], [0.0, 5.363, 0.0], [0.0, 0.0, 45.337676]], "positions": [[1.180962, 1.498848, 45.082942], [1.180962, 1.498848, 7.279362], [1.180962, 1.498848, 14.813458], [3.862462, 1.182652, 7.78883], [3.862462, 1.182652, 15.322926], [1.500538, 4.180348, 45.082942], [1.500538, 4.180348, 7.279362], [1.500538, 4.180348, 14.813458], [4.182038, 3.864152, 7.78883], [4.182038, 3.864152, 15.322926], [0.34166, 0.080143, 1.883524], [0.34166, 0.080143, 9.41762], [0.34166, 0.080143, 16.951716], [2.33984, 2.761643, 1.883524], [2.33984, 2.761643, 9.41762], [2.33984, 2.761643, 16.951716], [1.180962, 1.498848, 4.021782], [1.180962, 1.498848, 11.555878], [1.180962, 1.498848, 19.089974], [3.862462, 1.182652, 3.512314], [3.862462, 1.182652, 11.04641], [3.862462, 1.182652, 18.580506], [1.500538, 4.180348, 4.021782], [1.500538, 4.180348, 11.555878], [1.500538, 4.180348, 19.089974], [4.182038, 3.864152, 3.512314], [4.182038, 3.864152, 11.04641], [4.182038, 3.864152, 18.580506], [5.02134, 5.282857, 5.650572], [5.02134, 5.282857, 13.184668], [3.02316, 2.601357, 5.650572], [3.02316, 2.601357, 13.184668], [3.02316, 2.601357, 20.718764], [0.0, 0.0, -0.0], [0.0, 0.0, 7.534096], [0.0, 0.0, 15.068192], [2.6815, 2.6815, 7.534096], [2.6815, 2.6815, 15.068192], [0.0, 0.0, 3.767048], [0.0, 0.0, 11.301144], [0.0, 0.0, 18.83524], [2.6815, 2.6815, 3.767048], [2.6815, 2.6815, 11.301144], [2.6815, 2.6815, 18.83524], [2.715168, 5.163409, 1.883524], [2.715168, 5.163409, 9.41762], [2.715168, 5.163409, 16.951716], [5.329332, 2.481909, 1.883524], [5.329332, 2.481909, 9.41762], [5.329332, 2.481909, 16.951716], [2.647832, 0.199591, 5.650572], [2.647832, 0.199591, 13.184668], [0.033668, 2.881091, 5.650572], [0.033668, 2.881091, 13.184668], [0.033668, 2.881091, 20.718764], [1.338779, 1.342792, 22.475744], [1.338779, 1.342792, 30.050794], [1.338779, 1.342792, 37.625844], [4.020279, 1.338708, 22.749308], [4.020279, 1.338708, 30.324358], [4.020279, 1.338708, 37.899408], [4.020279, 1.338708, 0.136782], [1.342721, 4.024292, 22.475744], [1.342721, 4.024292, 30.050794], [1.342721, 4.024292, 37.625844], [4.024221, 4.020208, 22.749308], [4.024221, 4.020208, 30.324358], [4.024221, 4.020208, 37.899408], [4.024221, 4.020208, 0.136782], [0.189403, 0.000193, 24.506289], [0.189403, 0.000193, 32.081339], [0.189403, 0.000193, 39.656389], [2.492097, 2.681693, 24.506289], [2.492097, 2.681693, 32.081339], [2.492097, 2.681693, 39.656389], [1.338779, 1.342792, 26.536833], [1.338779, 1.342792, 34.111883], [1.338779, 1.342792, 41.686933], [4.020279, 1.338708, 26.263269], [4.020279, 1.338708, 33.838319], [4.020279, 1.338708, 41.413369], [1.342721, 4.024292, 26.536833], [1.342721, 4.024292, 34.111883], [1.342721, 4.024292, 41.686933], [4.024221, 4.020208, 26.263269], [4.024221, 4.020208, 33.838319], [4.024221, 4.020208, 41.413369], [5.173597, 5.362807, 20.718764], [5.173597, 5.362807, 28.293814], [5.173597, 5.362807, 35.868864], [5.173597, 5.362807, 43.443914], [2.870903, 2.681307, 28.293814], [2.870903, 2.681307, 35.868864], [2.870903, 2.681307, 43.443914], [0.0, 0.0, 22.612526], [0.0, 0.0, 30.187576], [0.0, 0.0, 37.762626], [2.6815, 2.6815, 22.612526], [2.6815, 2.6815, 30.187576], [2.6815, 2.6815, 37.762626], [2.6815, 2.6815, -0.0], [0.0, 0.0, 26.400051], [0.0, 0.0, 33.975101], [0.0, 0.0, 41.550151], [2.6815, 2.6815, 26.400051], [2.6815, 2.6815, 33.975101], [2.6815, 2.6815, 41.550151], [2.685952, 5.361973, 24.506289], [2.685952, 5.361973, 32.081339], [2.685952, 5.361973, 39.656389], [5.358548, 2.680473, 24.506289], [5.358548, 2.680473, 32.081339], [5.358548, 2.680473, 39.656389], [2.677048, 0.001027, 20.718764], [2.677048, 0.001027, 28.293814], [2.677048, 0.001027, 35.868864], [2.677048, 0.001027, 43.443914], [0.004452, 2.682527, 28.293814], [0.004452, 2.682527, 35.868864], [0.004452, 2.682527, 43.443914]]}, "structure_after_relaxing_A": {"symbols": ["O", "O", "O", "O", "O", "O", "O", "O", "O", "O", "O", "O", "O", "O", "O", "O", "O", "O", "O", "O", "O", "O", "O", "O", "O", "O", "O", "O", "O", "O", "O", "O", "O", "Al", "Al", "Al", "Al", "Al", "Al", "Al", "Al", "Al", "Al", "Al", "Bi", "Bi", "Bi", "Bi", "Bi", "Bi", "Bi", "Bi", "Bi", "Bi", "Bi", "O", "O", "O", "O", "O", "O", "O", "O", "O", "O", "O", "O", "O", "O", "O", "O", "O", "O", "O", "O", "O", "O", "O", "O", "O", "O", "O", "O", "O", "O", "O", "O", "O", "O", "O", "O", "O", "O", "O", "Al", "Al", "Al", "Al", "Al", "Al", "Al", "Al", "Al", "Al", "Al", "Al", "Al", "La", "La", "La", "La", "La", "La", "La", "La", "La", "La", "La", "La", "La"], "cell": [[5.363, 0.0, 0.0], [0.0, 5.363, 0.0], [0.0, 0.0, 45.337676]], "positions": [[1.27258, 1.404443, 45.14207], [1.180962, 1.498848, 7.279362], [1.165503, 1.510221, 14.81918], [3.862462, 1.182652, 7.78883], [3.843858, 1.166772, 15.307739], [1.408617, 4.085813, 45.141991], [1.500538, 4.180348, 7.279362], [1.50408, 4.188756, 14.822998], [4.182038, 3.864152, 7.78883], [4.171893, 3.868275, 15.325185], [0.305212, 0.096834, 1.898079], [0.34166, 0.080143, 9.41762], [0.316273, 0.094762, 16.940879], [2.376438, 2.778286, 1.898038], [2.33984, 2.761643, 9.41762], [2.348481, 2.741381, 16.943158], [1.181147, 1.506872, 4.011581], [1.180962, 1.498848, 11.555878], [1.181566, 1.476703, 19.047465], [3.889201, 1.211242, 3.521919], [3.862462, 1.182652, 11.04641], [3.869404, 1.177766, 18.616077], [1.500376, 4.188314, 4.011578], [1.500538, 4.180348, 11.555878], [1.448358, 4.127409, 19.05173], [4.155321, 3.892845, 3.521761], [4.182038, 3.864152, 11.04641], [4.146194, 3.877926, 18.624875], [5.025499, 5.28792, 5.656097], [5.02134, 5.282857, 13.184668], [3.018985, 2.606274, 5.656078], [3.02316, 2.601357, 13.184668], [2.960117, 2.673807, 20.711366], [0.020884, -0.029953, 0.002605], [0.0, 0.0, 7.534096], [-0.006633, -0.003006, 15.063569], [2.6815, 2.6815, 7.534096], [2.688218, 2.676929, 15.066596], [-0.009377, -0.006706, 3.774572], [0.0, 0.0, 11.301144], [0.009433, -0.009154, 18.824581], [2.691068, 2.67477, 3.774539], [2.6815, 2.6815, 11.301144], [2.663684, 2.651501, 18.83334], [2.715225, 5.084505, 1.878335], [2.715168, 5.163409, 9.41762], [2.744963, 5.148234, 16.927123], [5.329663, 2.403076, 1.878288], [5.329332, 2.481909, 9.41762], [5.378464, 2.449068, 16.986809], [2.6509, 0.179161, 5.647194], [2.647832, 0.199591, 13.184668], [0.031018, 2.86056, 5.647314], [0.033668, 2.881091, 13.184668], [-0.00271, 2.88197, 20.71123], [1.383499, 1.29185, 22.468605], [1.338779, 1.342792, 30.050794], [1.331187, 1.349461, 37.623041], [4.046224, 1.362947, 22.786243], [4.020279, 1.338708, 30.324358], [4.013412, 1.331358, 37.901431], [3.980821, 1.295429, 0.18823], [1.293449, 3.972983, 22.440975], [1.342721, 4.024292, 30.050794], [1.350049, 4.030978, 37.623007], [3.974973, 4.063819, 22.782364], [4.024221, 4.020208, 30.324358], [4.030778, 4.012874, 37.901392], [4.063482, 3.977051, 0.188113], [0.208369, -0.007616, 24.506343], [0.189403, 0.000193, 32.081339], [0.197101, -0.003947, 39.657184], [2.472708, 2.690829, 24.505143], [2.492097, 2.681693, 32.081339], [2.483936, 2.677661, 39.657159], [1.326901, 1.358341, 26.542091], [1.338779, 1.342792, 34.111883], [1.358781, 1.318124, 41.698095], [4.009345, 1.330255, 26.254842], [4.020279, 1.338708, 33.838319], [4.043755, 1.358507, 41.400837], [1.357484, 4.041433, 26.549559], [1.342721, 4.024292, 34.111883], [1.322054, 3.999618, 41.698179], [4.038318, 4.010339, 26.262092], [4.024221, 4.020208, 33.838319], [4.000034, 4.040072, 41.401021], [5.120939, 5.25, 20.713724], [5.169649, 5.36638, 28.294231], [5.173597, 5.362807, 35.868864], [5.140677, 5.348826, 43.449628], [2.875337, 2.679995, 28.294052], [2.870903, 2.681307, 35.868864], [2.903436, 2.66717, 43.449629], [-0.011678, 0.025213, 22.620052], [0.0, 0.0, 30.187576], [0.001101, -0.000536, 37.762605], [2.689262, 2.677343, 22.609689], [2.6815, 2.6815, 30.187576], [2.680145, 2.680974, 37.762611], [2.660515, 2.651452, 0.002587], [0.003313, 0.001642, 26.401723], [0.0, 0.0, 33.975101], [-0.003827, -0.003008, 41.550998], [2.679234, 2.685599, 26.400539], [2.6815, 2.6815, 33.975101], [2.684738, 2.678471, 41.550941], [2.688018, 5.37093, 24.524264], [2.685952, 5.361973, 32.081339], [2.686335, 5.363474, 39.65463], [5.355736, 2.688459, 24.495591], [5.358548, 2.680473, 32.081339], [5.357691, 2.681972, 39.654779], [2.66505, 0.053275, 20.745443], [2.677619, 0.003903, 28.298264], [2.677048, 0.001027, 35.868864], [2.675694, 0.00193, 43.440647], [0.004576, 2.684901, 28.292821], [0.004452, 2.682527, 35.868864], [0.005323, 2.68347, 43.440822]]}}, "run_times": ["r²SCAN relaxation of a strained layer in the DFT code, 4 runs (20 atoms): 16 to 70 s each on 16 vCPUs (AMD EPYC, Intel Xeon).", "r²SCAN bands and permittivity of a strained layer in the DFT code, 2 runs (20 atoms): 56 to 68 s each on 16 vCPUs (AMD EPYC).", "r²SCAN, HSE06, dielectric-dependent hybrid and spin–orbit levels of a strained layer in the DFT code, 2 runs (20 atoms): 105 to 117 s each on 16 vCPUs (AMD EPYC, Intel Xeon).", "r²SCAN relaxation of the superlattice (120 atoms): 225 s on 16 vCPUs (Intel Xeon)."]}